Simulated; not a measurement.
{"series": "on hydroxylated monoclinic HfO₂(-111), with 2.3 terminal OH and 2.3 bridging OH per nm²: first MCl₄ binds at O–H and loses Cl as HCl; and in this step the grafted group loses Cl as HCl to another O–H", "what_changes": "the central atom M", "about": "These values are gathered from the members' own records, and the series may have further members that aren't given here. A pair of members is compared in the methods that have both. The methods disagree on it if two put it in opposite orders, each by more than any stated margin, and it's otherwise too close to tell if one is within that margin. Signs are counted likewise. A percentage is null where the mean size is within the margin. Agreement between methods doesn't show that they're right.", "quantities": [{"quantity": "the barrier from the lowest earlier minimum on the surface to the saddle, in eV"}, {"quantity": "the largest rise on the whole way from the reactants to the products, any desorption included, in eV"}, {"quantity": "the reaction energy, in eV", "methods_and_checks": ["Plane-wave PAW DFT on slabs in VASP 6.6.1, with no zero-point terms. A learned potential proposed the structures, r²SCAN+rVV10 converged them, and any other method is a single point on those. This sort of step missed our check against measurements. Against 4 measured apparent activation energies, of silanes with silica's OH and of water with Al–CH₃, with zero-point terms added, r²SCAN+rVV10 was off by 0.27 eV on average (31% of their mean size), and too low in 2. On the same structures the error was 0.26 eV (30%) in HSE06-D3(BJ), 0.28 eV (33%) in rev-vdW-DF2, 0.48 eV (56%) in RPBE. Of 5 differences over 0.3 eV between those cases, r²SCAN+rVV10 had the right sign in 3, and was off by 0.45 eV (55%) on average. One reference was measured in supercritical CO₂, and one is our slope through two measured rates. No barrier of a metal precursor, or on a nitride, was checked. As a rough test of energies, one molecule's ligand exchanges in r²SCAN+rVV10 released this share of a whole cycle's measured heat, which includes the film's condensation: 72% for Al₂O₃. These checks, and any counts of repeated searches, are from calculations in our DFT code, another code. On our DFT code's structures for 81 cases, VASP's barriers and energies differed from that code's by a mean 0.016 eV in r²SCAN+rVV10 (1.4% of their mean size), by 0.009 eV or less in HSE06-D3(BJ) and RPBE (under 1%), and by 0.031 eV in rev-vdW-DF2 (3%). In the 38 quickest of 64 cases that were repeated whole, r²SCAN+rVV10's values differed by a median 0.013 eV (1%). But three of those searches ended with another path or site, and had values up to fourfold, or 1.5 eV, apart. RPBE has no dispersion term, so can put a state that dispersion binds, as it does a large adsorbed molecule, far too high. The methods' agreement is therefore also counted without it."], "agreement": {"margin": 0.03, "all methods but RPBE": {"on_each_pair's_order": {"agree": 3, "disagree": 0}}, "all methods": {"on_each_pair's_order": {"agree": 3, "disagree": 0}}, "HSE06-D3(BJ) against r²SCAN+rVV10": {"on_each_pair's_order": {"agree": 3, "disagree": 0}, "mean_difference": 0.0167, "mean_absolute_difference_as_percent_of_the_mean_size": 1.1}, "rev-vdW-DF2 against r²SCAN+rVV10": {"on_each_pair's_order": {"agree": 3, "disagree": 0}, "mean_difference": -0.22, "mean_absolute_difference_as_percent_of_the_mean_size": 14.4}, "RPBE against r²SCAN+rVV10": {"on_each_pair's_order": {"agree": 3, "disagree": 0}, "mean_difference": -1.04, "mean_absolute_difference_as_percent_of_the_mean_size": 68.3}}}]}